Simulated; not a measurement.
{"formula": "Ag3Sn2Ge3P6", "space_group": "I-43m", "property": "band gap under pressure", "method": {"name": "r²SCAN, from cells of slightly less and more volume with the shape and atoms relaxed, at 0 K", "program": "dft", "known_error": "In our tests of r²SCAN on nine mostly stiff crystals without moments, the gap's dE/d ln V was on average 1.0 eV from the measured one and its dE/dP 7 meV per GPa, though a soft crystal's error per GPa can be many times that."}, "notes": ["The remaining notes are on the crystal's structure and ground state.", "The ground state's band edges weren't searched for again with spin–orbit coupling, so its gap with that may be too wide. The ground state's two gaps alone don't show whether spin–orbit coupling has inverted the bands."], "caution": "Some of these results are doubtful; see the notes after them.", "values": {"gap_slope_with_pressure_meV_per_GPa": -25.4, "gap_slope_with_log_volume_eV": 1.78, "least_direct_gap_slope_with_log_volume_eV": 1.89, "hydrostatic_bulk_modulus_GPa": 70.0}, "structure": {"cell": {"a": 10.541}, "sites": [["Ag", "12e", 0.1941, 0, 0], ["Sn", "8c", 0.2064, 0.2064, 0.2064], ["Ge", "12d", 0.25, 0.5, 0], ["P", "24g", 0.1253, 0.1253, 0.6341]], "relaxed_in": "r²SCAN", "starting_structure": "a measured one from the Crystallography Open Database"}, "ground_state": {"method": "r²SCAN", "program": "dft", "energy_above_hull_meV_per_atom": 0, "band_gap_eV": 0.33, "band_gap_with_spin_orbit_eV": 0.32, "magnetic_order": "none"}, "notes_on_the_results": {"notes": ["With 1% less and more volume (steps of 0.01 in ln V), and the shape and atoms relaxed, the pressure changes by +0.72 and −0.68 GPa, which is a bulk modulus of 70.0 GPa.", "The r²SCAN gap changes by −18 meV when squeezed and by +18 meV when stretched, so dE/d ln V is 1.78 eV and dE/dP is −25.4 meV per GPa.", "The least direct gap changes by −19 meV when squeezed and by +19 meV when stretched, so its dE/d ln V is 1.89 eV and its dE/dP is −26.9 meV per GPa.", "Spin–orbit coupling may invert the bands, and these values, which leave it out, could then be far off.", "The remaining notes are on the crystal's structure and ground state.", "In r²SCAN, a gap as narrow as this crystal's is often half the real one, or less."]}, "run_times": {"this_property": ["r²SCAN relaxation in a fixed cell, 3 runs (28 atoms, 4×4×4 k-mesh, 4 steps): 21 to 27 s each on 16 vCPUs (AMD EPYC), summing to 70 s.", "r²SCAN single point with band energies, 3 runs (28 atoms, 4×4×4 k-mesh, bands at 11 k-points): 12 to 15 s each on 16 vCPUs (AMD EPYC), summing to 41 s.", "Together these used 30 vCPU-minutes."]}}